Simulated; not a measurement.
{"formula": "VMo2S4", "space_group": "C2/m", "property": "surface energy and work function", "of": {"face": "(1 0 0)", "terminations": ["S, with V at 1.65 Å beneath it as cut", "S, with Mo at 1.60 Å beneath it as cut"]}, "method": {"name": "r²SCAN on a slab", "program": "dft", "known_error": "In our r²SCAN tests on four faces of Fe and Ni, work functions were 0.25 to 1.0 eV too low, and Fe's mean surface energy matched measurement; other magnets' are untested."}, "notes": ["Those differ slightly, which adds to the error of any difference between the runs, and can by itself fail a check.", "The slab was started in the crystal's magnetic order, and no other was tried at the face.", "The surface stress is rough: in our test on one face of a metal, it went from 0.8 to 1.9 N/m with the mesh and the thickness.", "The moments are sizes, for each element's outermost atoms, however deep those lie. Each is within a sphere whose radius is about 0.4 of its atom's shortest bond, so a change in that bond at the face changes the value by that alone.", "The cut isn't flat, but goes round some atoms.", "The cut breaks 15.5 Mo–S (2.56 to 2.61 Å), 5.2 V–Mo (3.11 Å) and 5.2 V–S (2.47 Å) bonds per nm², for the two new faces together.", "The slab's two sides differ, so its energy and stress are their means, and any pair of numbers is in the order of the terminations.", "The slab is bare and stoichiometric. A learned potential (PET-OMat) chose its cut and starting positions, from which r²SCAN relaxed it, with its middle held. A reconstruction may have been missed, and no other thickness was tried.", "The remaining notes are on the crystal's structure and ground state.", "r²SCAN can choose the wrong magnetic order, or give one to a crystal that really has none."], "caution": "The crystal's structure or ground state is in some doubt; see the notes after the results.", "values": {"mean_surface_energy_J_per_m2": 1.26, "work_function_eV": [5.87, 4.83], "mean_tensile_surface_stress_averaged_over_directions_N_per_m": 0.5, "outer_atoms_move_out_from_slab_middle_A": [{"S": -0.19}, {"S": -0.11}], "moment_within_spheres_of_topmost_atoms_μB": [{"V": 1.35, "Mo": 0.27}, {"V": 2.04, "Mo": 0.08}], "their_moment_within_spheres_in_the_crystal_μB": [{"V": 2.12, "Mo": 0.4}, {"V": 2.12, "Mo": 0.4}]}, "structure": {"cell": {"a": 13.027, "b": 3.256, "c": 5.961, "beta": 113.74}, "sites": [["V", "2a", 0, 0, 0], ["Mo", "4i", 0.2571, 0, 0.3153], ["S", "4i", 0.1087, 0, 0.4484], ["S", "4i", 0.3616, 0, 0.0229]], "relaxed_in": "r²SCAN", "starting_structure": "a measured one from the Crystallography Open Database", "slab": {"atoms": 28, "thickness_A": 11.9, "surface_cell": {"a": 5.96, "b": 6.51, "gamma": 90.3}}}, "ground_state": {"method": "r²SCAN", "program": "dft", "energy_above_hull_meV_per_atom": 21, "magnetic_order": "antiferromagnetic"}, "notes_on_the_results": {"notes": ["Another cut of this face gives 0.93 J/m².", "The remaining notes are on the crystal's structure and ground state.", "In its magnetic order, a distortion strains the crystal by up to 0.2%, which is averaged out in the structure that is given.", "Calculated moments can open a gap as narrow as this crystal's in one that is really a metal, as r²SCAN's do in TaSe₂, though a real gap may also be wider."]}, "run_times": {"this_property": ["The learned potential PET-OMat, first guess at the structure, which DFT may not use (14 atoms): 7 s on 4 vCPUs (AMD EPYC).", "The learned potential PET-OMat, screening and relaxations of candidate slabs, 4 runs: from 68 s (at most 96 atoms, 1 face) to 3.4 min (at most 96 atoms, 14 faces) on 16 vCPUs (AMD EPYC), summing to 7.7 min.", "r²SCAN relaxation in a fixed cell, 6 runs (spin-polarised, cell with vacuum): from 49 s (28 atoms, 36 k-points, 6 steps) to 4.2 min (28 atoms, 42 k-points, 6 steps) on 16 vCPUs (AMD EPYC), summing to 15 min.", "r²SCAN single point, 8 runs (spin-polarised): from 59 s (14 atoms, 972 k-points) to 5.2 min (28 atoms, 90 k-points, cell with vacuum) on 16 vCPUs (AMD EPYC), summing to 17 min.", "r²SCAN single point with band energies, 2 runs (28 atoms, bands at 20 k-points, spin-polarised, cell with vacuum): 71 s (72 k-points) and 2.1 min (81 k-points) on 16 vCPUs (AMD EPYC).", "r²SCAN single point, 2 runs (spin-polarised, cell with vacuum): 5.2 min (28 atoms, 81 k-points) and 21 min (56 atoms, 45 k-points) on 16 vCPUs (AMD EPYC).", "r²SCAN single point with band energies (56 atoms, 45 k-points, bands at 17 k-points, spin-polarised, cell with vacuum): 22 min on 16 vCPUs (AMD EPYC).", "Together these used 24 vCPU-hours.", "These runs were for 6 cuts of its faces together."]}}